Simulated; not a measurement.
{"formula": "La2MgCrO6", "space_group": "C2/m", "property": "electronic permittivity and Born charges", "method": {"name": "HSE06 perturbation theory, with the ions held, on the structure from r²SCAN+U (U = 1 eV on Cr), in its magnetic order", "program": "dft", "known_error": "In our tests of HSE06 on 15 magnetic insulators, beside four in which it gave no value or didn't finish, the electronic permittivity was typically 6% from the measured one, and no crystal's mean error was much over 10%, except in two compounds of Eu, whose values were 20 and 51% too high."}, "notes": ["The indices and the reflectance, at normal incidence, hold well below the gap and above the vibrations, and the polarisability is by Clausius and Mossotti's relation. A single permittivity is a mean over directions, and the single index and the reflectance follow from the mean electronic permittivity. The principal indices are listed lowest first, and the birefringence is their spread.", "Tensors have x along a and y in the plane of a and b, and a Born tensor is that of the atom at its site's listed position, with a row for each direction of the field. An element's sites are numbered in the structure's order.", "The structure's stability wasn't tested in HSE06.", "The remaining notes are on the crystal's structure and ground state.", "r²SCAN+U can choose the wrong magnetic order, or give one to a crystal that really has none."], "caution": "Some of these results are doubtful; see the notes after them.", "structure": {"cell": {"a": 9.568, "b": 5.434, "c": 5.515, "beta": 124.71}, "sites": [["La", "4i", 0.2502, 0, 0.7461], ["Mg", "2a", 0, 0, 0], ["Cr", "2d", 0, 0.5, 0.5], ["O", "4i", 0.2559, 0, 0.1812], ["O", "8j", 0.0397, 0.2575, 0.301]], "relaxed_in": "r²SCAN+U (U = 1 eV on Cr)", "starting_structure": "a calculated one from the Alexandria database"}, "values": {"electronic_permittivity": 4.81, "refractive_index": 2.19, "principal_refractive_indices": [2.112, 2.217, 2.247], "birefringence": 0.135, "reflectance_below_the_gap": 0.14, "electronic_polarisability_Å3_per_formula_unit": 15.7, "electronic_permittivity_tensor": [[4.77, 0, -0.29], [0, 4.92, 0], [-0.29, 0, 4.74]], "born_charges_e": [{"site": "La", "mean": 4.26, "tensor": [[4.19, 0, -0.12], [0, 4.2, 0], [-0.51, 0, 4.37]]}, {"site": "Mg", "mean": 2.53, "tensor": [[2.46, 0, -0.29], [0, 2.55, 0], [0.06, 0, 2.56]]}, {"site": "Cr", "mean": 4.54, "tensor": [[4.55, 0, -1.12], [0, 4.93, 0], [-0.31, 0, 4.13]]}, {"site": "O1", "mean": -2.51, "tensor": [[-2.35, 0, -0.18], [0, -2.13, 0], [-0.21, 0, -3.06]]}, {"site": "O2", "mean": -2.64, "tensor": [[-2.68, 0.41, 0.5], [0.47, -2.91, -0.2], [0.42, -0.21, -2.33]]}]}, "ground_state": {"method": "r²SCAN+U", "program": "dft", "energy_above_hull_meV_per_atom": 0, "magnetic_order": "antiferromagnetic"}, "notes_on_the_results": {"notes": ["Where the gap without exact exchange is narrow or closed, as it is here, HSE06's electronic permittivity can be far off.", "The remaining notes are on the crystal's structure and ground state.", "In our tests on oxides of tetravalent or pentavalent Cr, so narrow a gap in r²SCAN with a U was typically a quarter of HSE06's. So it may be several times too narrow, though the only one that we could set against measurement was too wide."]}, "run_times": {"this_property": ["HSE06 single point (20 atoms, 36 k-points, spin-polarised): 10 min on 16 vCPUs (AMD EPYC).", "HSE06 DFPT permittivity and Born charges with their ground state (20 atoms, 36 k-points, further k-points of its own for the field's response, spin-polarised): 4.7 min on 32 vCPUs (AMD EPYC).", "Together these used 5.2 vCPU-hours."]}}